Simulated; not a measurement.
{"formula": "Hg2P2Se6", "space_group": "C2/c", "property": "point defect", "of": {"defect": "Br on Se's site", "site": ["Se", "8f", 0.2142, 0.1096, 0.1583]}, "method": {"name": "HSE06 supercell at one k-point, with the atoms held where r²SCAN+rVV10 left them after a search in PBEsol, and corrected for its size", "program": "VASP 6.6.1, with our DFT code for the band gap and the permittivities, and pydefect 0.10.1 for the correction"}, "notes": ["Only the nearest neighbours are listed, so longer bonds may be left out.", "The remaining notes are on the crystal's structure and ground state.", "The gap in r²SCAN+rVV10 is typically 20 to 30% too narrow, by our tests."], "structure": {"cell": {"a": 6.572, "b": 11.445, "c": 13.691, "beta": 98.28}, "sites": [["Hg", "8f", 0.1765, 0.0918, 0.4393], ["P", "8f", 0.206, 0.2339, 0.9168], ["Se", "8f", 0.1188, 0.4186, 0.1227], ["Se", "8f", 0.1279, 0.1996, 0.6124], ["Se", "8f", 0.2142, 0.1096, 0.1583]], "relaxed_in": "r²SCAN+rVV10", "starting_structure": "a measured one from the Crystallography Open Database"}, "values": {"host_band_gap_eV": 1.9, "stable_charges": [1, -1], "transition_levels": [{"charges": "+1/-1", "above_valence_band_eV": 1.31, "below_conduction_band_eV": 0.59}]}, "ground_state": {"method": "r²SCAN+rVV10", "program": "our DFT code", "energy_above_hull_meV_per_atom": 0, "magnetic_order": "none"}, "notes_on_the_results": {"notes": ["Charges from +1 to −1 were calculated, in a supercell of 60 atoms whose images lie 11.4 Å apart. There, at one mean-value k-point, away from Γ, VASP relaxed twelve defect structures with PBEsol, and then, with r²SCAN+rVV10, the best at each charge that the defect held. A relaxation stops, often at its first step in the second functional, once it is predicted to gain under 4 meV more in the first or 8 meV in the second, and that gain is counted. One that runs out of steps may have up to 50 meV left. The size correction (after Kumagai and Oba) uses a static permittivity taken as 7.7 to 17.9 by axis. In our DFT code's perturbation theory with r²SCAN a polar vibration is too near zero in frequency to fix the permittivity, and that vibration is taken as real and very soft. Of three sites it is on the one that is lowest at a charge of +1, by 0.11 and 0.23 eV in PBEsol. Its other charges were started only there, and on another site its levels may differ.", "VASP then ran HSE06 on four of the defect's structures and on the perfect cell, with the atoms held. Those are the states that were stable in r²SCAN or might become so, and the hybrid hasn't tested any other charge. The valence-band top is the perfect cell's highest level, moved by r²SCAN's step from its k-point to the true top, and the gap of 1.9 eV is HSE06's by our DFT code. These values leave out spin–orbit coupling, which narrows the ground state's gap by 0.04 eV.", "As the Fermi level rises through the gap, the defect's charge goes from +1 to −1. (+1/−1) lies 1.31 eV above the valence-band top and 0.59 eV below the conduction-band bottom. It takes more than one electron at once (negative U), and there the charge 0 lies 0.28 eV higher.", "Counting from the valence-band top, the study from r²SCAN+rVV10's energies, in the same gap, has (+1/−1) at 1.16 eV.", "At a charge of +1, it has 1 P at 2.22 Å, where Se had 1 P at 2.17 Å, and one Hg atom has moved 0.8 Å away from the defect's site. At a charge of −1, it has 2 Hg at 2.73 to 3.20 Å, 1 P at 3.11 Å and 1 Se at 3.32 Å, where Se had 1 P at 2.17 Å and 1 Hg at 2.73 Å, and lies 1.0 Å off the site."], "on_the_method": {"known_error": "Twenty donors' levels were 0.13 eV from measured ones on average, but the eight deeper than 0.1 eV were 0.3 off and the worst 1.2."}}, "run_times": {"this_property": ["Our DFT code, r²SCAN single point (20 atoms, 24 k-points): 17 s on 4 vCPUs (AMD EPYC).", "Our DFT code, r²SCAN single point (20 atoms, 105 k-points): 13 s on 16 vCPUs (AMD EPYC).", "Our DFT code, r²SCAN single point with band energies, 3 runs (20 atoms): from 7 s (45 k-points, bands at 4 k-points) to 27 s (24 k-points, bands at 67 k-points) on 16 vCPUs, summing to 53 s.", "Our DFT code, r²SCAN single point with band energies, 2 runs (20 atoms, 24 k-points): 19 s (bands at 5 k-points) and 24 s (bands at 8 k-points) on 4 vCPUs (AMD EPYC).", "Our DFT code, HSE06 single point with band energies (20 atoms, 30 k-points, bands at 4 k-points): 3.0 min on 32 vCPUs (Intel Xeon).", "Our DFT code, r²SCAN DFPT Γ-point phonons, permittivity and Born charges with their ground state (20 atoms, 50 k-points, further k-points of its own for the field's response): 1.8 min on 16 vCPUs (AMD EPYC).", "pydefect, finite-size charge corrections, 31 runs: 2 to 5 s each on 4 vCPUs, summing to 89 s.", "Its runs, timed or not, include those on the perfect crystal, and the semilocal search for the defect's structures."]}}